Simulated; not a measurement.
{"formula": "Lu3AlO6", "space_group": "R-3", "property": "Seebeck coefficient against doping and temperature", "of": {"carriers": "holes"}, "method": {"name": "Boltzmann equation at a constant relaxation time, on r²SCAN's bands with spin–orbit coupling", "program": "The DFT code and BoltzTraP2 26.3.1", "known_error": "In our only tests with gaps over 1 eV in r²SCAN, on three oxides and TiCoSb, whose gaps reach 2.2 eV, it fell short of all 14 measured coefficients, typically by a third."}, "notes": ["r²SCAN puts lutetium's filled 4f level too high, which may make the holes too heavy. In our tests on 66 wide-gap oxides of Lu, their conductivity mass in r²SCAN was typically 1.5 times that on HSE06's bands, and in 20 it was over twice that.", "BoltzTraP2 interpolated the bands from 55 k-points that symmetry leaves distinct, and misses further points near the edges by about 3 meV.", "Each mass is that of one parabolic band with as many holes and the same conductivity or Seebeck coefficient.", "The values without an axis are for grains of all orientations side by side.", "While one sign of carrier conducts, the coefficient depends on how the relaxation time changes with energy, and not on its length. The second set of values has scattering in proportion to the density of states, which in doped crystals missed measurements by more, nearly always falling short, and sometimes had the wrong sign.", "Doping only moves the Fermi level in the static crystal's bands, which is crude at 10²¹ per cm³. Phonon drag and polarons are left out, and whether the crystal can be so doped or so heated isn't calculated.", "The remaining notes are on the crystal's structure and ground state.", "The gap in r²SCAN is typically 20 to 30% too narrow, by our tests."], "caution": "Some of these results are doubtful; see the notes after them.", "structure": {"cell": {"a": 9.06, "c": 10.428}, "sites": [["Lu", "18f", 0.0418, 0.2679, 0.2034], ["Al", "3a", 0, 0, 0], ["Al", "3b", 0, 0, 0.5], ["O", "18f", 0.0274, 0.1818, 0.8888], ["O", "18f", 0.0272, 0.1975, 0.4028]], "relaxed_in": "r²SCAN", "starting_structure": "a calculated one from the Materials Project"}, "values": {"net_doping_per_cm3": [1e+18, 1e+19, 1e+20, 1e+21], "seebeck_coefficient_microvolt_per_K": {"300 K": [742, 543, 346, 153], "600 K": [809, 610, 412, 215], "900 K": [850, 651, 453, 255]}, "seebeck_coefficient_with_scattering_by_density_of_states_microvolt_per_K": {"300 K": [685, 487, 290, 109], "600 K": [775, 577, 379, 185], "900 K": [820, 622, 423, 226]}, "seebeck_coefficient_by_axis_microvolt_per_K": {"a": {"300 K": [742, 544, 346, 155], "600 K": [816, 618, 420, 224], "900 K": [857, 659, 461, 264]}, "c": {"300 K": [740, 542, 344, 151], "600 K": [799, 600, 402, 203], "900 K": [838, 639, 441, 243]}}, "conductivity_over_relaxation_time_1e18_per_ohm_m_s": {"300 K": [0.0046, 0.046, 0.45, 3.7], "600 K": [0.0025, 0.025, 0.24, 2.2], "900 K": [0.0017, 0.017, 0.16, 1.5]}, "conductivity_over_relaxation_time_by_axis_1e18_per_ohm_m_s": {"a": {"300 K": [0.0039, 0.039, 0.38, 3.1], "600 K": [0.0022, 0.022, 0.21, 2.0], "900 K": [0.0015, 0.015, 0.15, 1.4]}, "c": {"300 K": [0.0059, 0.059, 0.58, 4.8], "600 K": [0.003, 0.03, 0.3, 2.7], "900 K": [0.0019, 0.019, 0.19, 1.8]}}, "fermi_level_below_the_valence_band_top_eV": {"300 K": [-0.17, -0.11, -0.05, 0.01], "600 K": [-0.4, -0.29, -0.17, -0.04], "900 K": [-0.65, -0.47, -0.3, -0.11]}, "conductivity_mass_in_electron_masses": {"300 K": [6.2, 6.2, 6.3, 7.7], "600 K": [11, 11, 12, 13], "900 K": [17, 17, 17, 18]}, "seebeck_mass_in_electron_masses": {"300 K": [6.8, 6.8, 6.8, 6.3], "600 K": [5.8, 5.8, 5.7, 5.5], "900 K": [5.3, 5.3, 5.2, 5.1]}, "highest_power_factor_over_relaxation_time_1e10_W_per_m_K2_s": {"300 K": 9.1, "600 K": 10, "900 K": 10}, "doping_at_that_power_factor_per_cm3": {"300 K": 7e+20, "600 K": 1e+21, "900 K": 1e+21}, "seebeck_coefficient_at_that_power_factor_microvolt_per_K": {"300 K": 188, "600 K": 215, "900 K": 255}, "gap_of_these_bands_eV": 4.84}, "ground_state": {"method": "r²SCAN", "program": "dft", "energy_above_hull_meV_per_atom": 33, "magnetic_order": "none"}, "notes_on_the_results": {"notes": ["The holes are so heavy that they may hop rather than move in bands, which the calculation assumes.", "The bands have a gap of 4.84 eV, against a gap of 4.96 eV without spin–orbit coupling.", "Within 0.3 eV of their top, the valence bands have maxima at the zone-boundary point k = (0.5, 0.5, 0) (3 valleys), at the zone-boundary point k = (0, 1, 0.5) (one valley, 0.10 eV lower), at Γ (one valley, 0.14 eV lower), at the zone-boundary point k = (0, 1, 0.5) (one valley, 0.16 eV lower) and further off at other points. Here k is in the reciprocal axes of the conventional cell. Valleys with a barrier of under 15 meV between them count as one.", "The highest power factor is sought among the dopings of 10¹⁷ to 10²¹ per cm³ that give the coefficient the carriers' own sign, and leave the Fermi level within 0.5 eV of the gap. At 600 and 900 K it is still rising at one of those limits."]}, "run_times": {"this_property": ["r²SCAN+SOC single point with band energies, 3 runs (20 atoms, 54 k-points): from 33 s (bands at 8 k-points) to 3.1 min (bands at 51 k-points) on 4 vCPUs (Intel Xeon), summing to 5.8 min.", "BoltzTraP2, band interpolation and Boltzmann transport (20 atoms, 32 bands, 55 irreducible k-points): 11 s on 4 vCPUs (AMD EPYC).", "BoltzTraP2, band interpolation and search for valleys (20 atoms, 32 bands, 55 irreducible k-points): 4 s on 4 vCPUs (AMD EPYC).", "Together these used 24 vCPU-minutes."]}}